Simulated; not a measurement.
{"formula": "Rh3Ga2Al2", "space_group": "R-3m", "property": "electric field gradients and quadrupole couplings", "method": {"name": "r²SCAN", "program": "dft", "known_error": "In our tests on 74 crystals, 83 quadrupole couplings of various elements lay typically 10% from the measured ones, and within 25% four times in five, though small ones can be far off."}, "notes": ["The gradients are for atoms at rest. Vzz is the tensor's principal value of largest size. A coupling is the size of eQVzz/h, for the isotope's tabulated quadrupole moment Q (Stone, IAEA, INDC(NDS)-0833, 2021). A site's number counts its element's sites in the structure's order."], "caution": "Some of these results are doubtful; see the notes after them.", "structure": {"cell": {"a": 4.183, "c": 20.348}, "sites": [["Rh", "3a", 0, 0, 0], ["Rh", "6c", 0, 0, 0.2525], ["Ga", "6c", 0, 0, 0.1288], ["Al", "6c", 0, 0, 0.3794]], "relaxed_in": "r²SCAN", "starting_structure": "a calculated one from the Alexandria database"}, "values": {"sites": {"Rh1": {"Vzz_1e21_V_per_m2": -0.42, "asymmetry": 0.0}, "Rh2": {"Vzz_1e21_V_per_m2": -0.53, "asymmetry": 0.0}, "Ga": {"Vzz_1e21_V_per_m2": -6.54, "asymmetry": 0.0, "isotope": "69Ga", "quadrupole_coupling_size_MHz": 27.1, "highest_NQR_line_MHz": 13.5}, "Al": {"Vzz_1e21_V_per_m2": 2.02, "asymmetry": 0.0, "Vzz_axis": "along c (towards a neighbouring Rh)", "isotope": "27Al", "quadrupole_coupling_size_MHz": 7.16, "highest_NQR_line_MHz": 2.15}}}, "ground_state": {"method": "r²SCAN", "program": "dft", "energy_above_hull_meV_per_atom": 87, "magnetic_order": "none"}, "notes_on_the_results": {"notes": ["By Löwdin's projections, Al's p orbital along the axis of Vzz holds 0.61 electrons, and the two across it 0.72 each on average. These counts move charge from anions to cations, so they compare only between sites with like neighbours, and to about 0.03 electron. In our tests an imbalance of under 0.2 electron followed the gradient poorly.", "At Rh1, Rh2 and Ga, a coarser mesh of k-points may change the gradient by up to a quarter, or by 0.04 × 10²¹ V/m² where it is small."]}, "run_times": {"this_property": ["r²SCAN single point with electric field gradients (7 atoms, 4,000 k-points): 16 s on 16 vCPUs (Intel Xeon).", "r²SCAN single point with electric field gradients (7 atoms, 2,048 k-points): 26 s on 4 vCPUs (Intel Xeon).", "r²SCAN single point (7 atoms, 864 k-points): 25 s on 4 vCPUs (Intel Xeon).", "Together these used 7.7 vCPU-minutes."]}}